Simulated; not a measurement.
{"formula": "Li4BaB2N4", "space_group": "P-1", "property": "effective masses", "method": {"name": "r²SCAN without spin–orbit coupling or phonons, as the bare bands' conductivity masses, averaged over each edge's carriers at 300 K", "program": "The DFT code and BoltzTraP2 26.3.1", "known_error": "In our tests against HSE06 with spin–orbit coupling, r²SCAN's mean masses were 8% off for the electrons of 12 semiconductors and 13% off for the holes of nine, which were mostly too light."}, "notes": ["A carrier's mass is the harmonic mean over directions.", "The distance to the next band is the least at one k-point, among the states within 0.1 eV of the edge.", "Coordinates of k are in the reciprocal axes of the conventional cell.", "The remaining notes are on the crystal's structure and ground state.", "The gap in r²SCAN is typically 20 to 30% too narrow, by our tests."], "values": {"electron_mass_mₑ": 1.2, "electron_masses_by_direction_mₑ": {"at 21° from [110]": 0.79, "at 23° from the normal to the bc plane": 1.2, "at 12° from c": 3.0}, "electron_density_of_states_mass_mₑ": 1.9, "effective_density_of_conduction_states_at_300_K_per_cm3": 6.4e+19, "conduction_bottom_at": "near k = (0.02, 0.01, −0.4)", "distance_to_the_next_conduction_band_eV": 0.18, "hole_mass_mₑ": 1.6, "hole_masses_by_direction_mₑ": {"along b": 0.83, "along a": 1.5, "at 2° from the normal to the ab plane": 37}, "hole_density_of_states_mass_mₑ": 2.4, "effective_density_of_valence_states_at_300_K_per_cm3": 9.1e+19, "valence_top_at": "zone-boundary point k = (0.5, 0, 0)", "distance_to_the_next_valence_band_eV": 0.19}, "structure": {"cell": {"a": 5.319, "b": 5.835, "c": 8.572, "alpha": 80.66, "beta": 73.96, "gamma": 89.78}, "sites": [["Li", "2i", 0.0401, 0.1671, 0.3885], ["Li", "2i", 0.1637, 0.5734, 0.8687], ["Li", "2i", 0.1687, 0.9858, 0.8668], ["Li", "2i", 0.4375, 0.832, 0.6081], ["Ba", "2i", 0.3401, 0.6868, 0.251], ["B", "2i", 0.2084, 0.3422, 0.6029], ["B", "2i", 0.3032, 0.225, 0.0933], ["N", "2i", 0.136, 0.2469, 0.0012], ["N", "2i", 0.1919, 0.5637, 0.6222], ["N", "2i", 0.2032, 0.1148, 0.5955], ["N", "2i", 0.4767, 0.205, 0.1809]], "relaxed_in": "r²SCAN", "starting_structure": "a calculated one from the Open Quantum Materials Database"}, "ground_state": {"method": "r²SCAN", "program": "dft", "energy_above_hull_meV_per_atom": 0, "magnetic_order": "none"}, "run_times": {"this_property": ["r²SCAN single point with band energies, 5 runs (22 atoms, 50 k-points): from 8 s (bands at 265 k-points) to 13 s (bands at 320 k-points) on 16 vCPUs (AMD EPYC), summing to 50 s.", "r²SCAN single point with band energies (22 atoms, 50 k-points, bands at 1 k-point): 20 s on 4 vCPUs (Intel Xeon).", "BoltzTraP2, band interpolation and Boltzmann transport (22 atoms, 5 bands, 652 irreducible k-points): 10 s on 4 vCPUs (Intel Xeon).", "Together these used 15 vCPU-minutes."]}}